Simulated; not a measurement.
{"material": "amorphous Ge₂₂As₁₄Se₅₃Te₁₁", "nominal_atomic_percent": {"As": 14.0, "Ge": 22.0, "Se": 53.0, "Te": 11.0}, "how_its_cells_were_made": "A learned potential (a NEP) cooled 6 melts of about 100 atoms (starting temperature 1200 K) at 0.7 K/ps, under 0.3 GPa, and another, PET-MAD, annealed them. VASP, in r²SCAN+rVV10 without spin, then relaxed each glass's atoms and volume at 0 K. The melts were cooled under a load, which was chosen to bring six trial glasses near their measured densities. So fast a quench leaves more disorder than a real glass has, and the composition may really crystallise or unmix.", "cells": 6, "density": {"method": "The volume that VASP's r²SCAN+rVV10 gave after the learned potential's quench.", "known_error": "It was about 4% under the measured density in 32 chalcogenide glasses and films.", "g_per_cm3": 4.42}, "thermal_conductivity": {"method": "Calculated by the harmonic theory of Allen and Feldman, in r²SCAN+rVV10 without spin, by our plane-wave PAW DFT code. That relaxed each cell's atoms again at its volume, to 0.003 eV/Å, and found its force constants by perturbation theory, at 300 eV and Γ. They were interpolated to 4×4×4 wavevectors, with the long-ranged forces of the Born charges. Those forces are left out in cell 5, where the filled and empty levels at that k-point, which may be a defect's, lie within 0.5 eV, and the levels there are smeared by 0.05 eV. A mode's diffusivity sums its couplings to the others by the heat flux, and we gave that sum's delta function a Gaussian's standard deviation of 0.37 to 0.39 meV, which is four spacings of the lower half of the modes. The modes have Bose–Einstein statistics, and the structure is frozen at every temperature. Anharmonicity, the long free paths of sound waves, any electrons' heat and a film's interfaces are left out.", "known_error": "It usually reads low, and it failed its check on changes. For about 35 chalcogenide glasses and films at room temperature, it gave a median of about 0.75 of the measured value, and 0.6 to 1.15 for eight in ten. Most bulk selenides read about 0.7, as did Ge₂Sb₂Te₅, the best-measured film, while one laboratory's films and two Te-rich glasses mostly read high. It followed the changes among bulk Ge–Ga–Se glasses, but among like tellurides it did worse than assuming none. Other temperatures are unchecked, and many such glasses soften or crystallise below 600 K.", "numerical_tests": "In tests on about ten chalcogenide cells, another k-point moved the value at 300 K by up to 4%, and the recommended 500 eV by about 1% at most. Leaving out the Born charges' forces lowered it by 2 to 6%. VASP's force constants, with our own sum, gave 7% more in one cell. Twice the atoms moved GeSe₂'s by −1 ± 3%.", "at_300_k_w_per_m_k": 0.139, "its_standard_error_over_the_cells": 0.001, "by_cell_at_300_k_w_per_m_k": {"1": 0.136, "2": 0.137, "3": 0.144, "4": 0.139, "5": 0.14, "6": 0.137}, "thermal_diffusivity_at_300_k_mm2_per_s": 0.11, "by_temperature_w_per_m_k": {"100 K": 0.125, "150 K": 0.133, "200 K": 0.136, "250 K": 0.138, "300 K": 0.139, "400 K": 0.14, "500 K": 0.141, "600 K": 0.141}}, "minimum_thermal_conductivity": {"method": "Cahill and Pohl's formula, for comparison, with the speeds of sound from Voigt's averages of VASP's r²SCAN+rVV10 elastic constants. For those a learned potential proposed how the ions follow a strain.", "known_error": "It reads high. For about 35 chalcogenides, the value at 300 K was a median 1.3 times the measured one, and 1.1 to 2.1 for eight in ten. Such cells' Young's moduli average about 14% under the measured ones, so the speeds are probably a little low.", "longitudinal_and_transverse_speeds_km_per_s": [2.19, 1.21], "at_300_k_w_per_m_k": 0.26, "at_high_temperature_w_per_m_k": 0.26}, "thermodynamics": {"method": "Our harmonic sums over the same r²SCAN+rVV10 modes of our DFT code, at constant volume.", "known_error": "They weren't checked against measurements. They leave out anharmonicity, expansion, the glass transition and the configurational entropy.", "heat_capacity_j_per_g_k": {"100 K": 0.209, "150 K": 0.249, "200 K": 0.27, "250 K": 0.281, "300 K": 0.287, "400 K": 0.294, "500 K": 0.297, "600 K": 0.299}, "vibrational_entropy_at_300_k_j_per_k_and_mole_of_atoms": 41.2, "zero_point_energy_mev_per_atom": 27.0}, "vibrations": {"method": "Our sums over the same harmonic r²SCAN+rVV10 modes and Allen–Feldman diffusivities of our DFT code, with the cells pooled. A participation ratio is 1 where all atoms share a mode's energy equally.", "known_error": "They weren't checked against measurements. In four cells of various glasses, VASP's wavenumbers agreed within about 5 cm⁻¹ (root mean square). So small a cell describes the lowest band poorly, and overstates a localised mode's participation ratio.", "columns": ["per cent of the modes", "their mean diffusivity in mm²/s", "per cent of the conductivity at 300 K", "their mean participation ratio at Γ", "per cent of the infrared intensity at Γ, by the Born charges of cells 1, 2, 3, 4 and 6"], "by_wavenumber_per_cm": {"0 to 20": [2.9, 0.429, 11.8, 0.35, 0.1], "20 to 40": [8.4, 0.285, 23.0, 0.45, 0.6], "40 to 60": [10.4, 0.205, 20.5, 0.43, 1.5], "60 to 80": [11.2, 0.148, 15.8, 0.44, 2.3], "80 to 100": [10.8, 0.112, 11.5, 0.42, 3.0], "100 to 120": [7.7, 0.081, 5.8, 0.38, 3.1], "120 to 140": [4.5, 0.05, 2.1, 0.27, 1.5], "140 to 160": [2.2, 0.02, 0.4, 0.14, 1.1], "160 to 180": [3.1, 0.011, 0.3, 0.08, 3.5], "180 to 200": [4.8, 0.015, 0.7, 0.11, 4.0], "200 to 220": [5.0, 0.016, 0.7, 0.11, 10.4], "220 to 240": [6.3, 0.024, 1.3, 0.13, 19.6], "240 to 260": [7.1, 0.039, 2.4, 0.17, 21.2], "260 to 280": [6.5, 0.034, 1.8, 0.16, 11.9], "280 to 300": [5.8, 0.029, 1.4, 0.13, 9.0], "300 to 320": [3.1, 0.021, 0.5, 0.09, 6.0], "320 to 340": [0.3, 0.004, 0.0, 0.05, 0.7], "340 to 360": [0.1, 0.002, 0.0, 0.02, 0.4]}}, "dielectric_response": {"method": "Perturbation theory in r²SCAN+rVV10 by our DFT code, on one shifted k-point, with the ions' part from the harmonic modes at Γ. One soft mode can dominate that part in a cell, so these are medians over cells 1, 2, 3, 4 and 6.", "known_error": "These weren't checked against measurements, and defect levels in a quenched cell's gap can inflate them. In 99 chalcogenide cells the electronic constant was a median 6% above that of a method in VASP, and the static one 9%. In cell 6, the program warned that the k-points may be too few for this response.", "electronic_dielectric_constant": 7.68, "static_dielectric_constant": 11.6, "mean_born_charges_e": {"As": 1.41, "Ge": 2.37, "Se": -1.29, "Te": -0.43}}, "run_times": ["r²SCAN+rVV10 relaxation, perturbation theory with a field and Allen–Feldman sums in our DFT code, 5 runs (100 atoms): 1,100 to 1,198 s each on 16 vCPUs (AMD EPYC).", "r²SCAN+rVV10 relaxation, perturbation theory and Allen–Feldman sums in our DFT code (100 atoms): 1,052 s on 16 vCPUs (AMD EPYC)."]}